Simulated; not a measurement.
{"formula": "CaPdTeO6", "space_group": "P-31c", "property": "refractive index and optical absorption", "method": {"name": "r²SCAN by independent particles, moved to HSE06's gap, without excitons, local fields, phonons or spin–orbit coupling", "program": "dft", "known_error": "In our tests on 54 crystals with direct gaps over 1.2 eV, it missed the refractive index measured below the gap by 3% on average, while Abbe numbers were about a quarter too high, and absorption near the edge was often only half the measured."}, "notes": ["If p, d or f levels of Te form a band edge, spin–orbit coupling mixes them, which can brighten a weak or forbidden transition, though not one that parity forbids.", "If this gap lies between the filled and the empty d levels of Pd, excitations within that shell can absorb light far below it.", "The onsets share the error of HSE06's gap. We have no test on such crystals, and in our tests on nine compounds of Pd, Pt or Ir without moments, none an oxide, fluoride or chloride, HSE06 missed the measured gap by 0.3 eV on average, either way.", "Coordinates of k are in the reciprocal axes of the conventional cell.", "The remaining notes are on the crystal's structure and ground state.", "In our tests on compounds of Rh, Ir, Pd, Pt or Au with oxygen or a halogen, the gap in r²SCAN was typically 30 to 50% narrower than HSE06's, which may itself be too wide."], "structure": {"cell": {"a": 5.162, "c": 10.092}, "sites": [["Ca", "2b", 0, 0, 0], ["Pd", "2c", "1/3", "2/3", 0.25], ["Te", "2d", "2/3", "1/3", 0.25], ["O", "12i", 0.0092, 0.3695, 0.6432]], "relaxed_in": "r²SCAN", "starting_structure": "a calculated one from the Alexandria database"}, "values": {"refractive_index_at_long_wavelengths": 2.14, "electronic_permittivity": 4.56, "refractive_index_at_589_nm": 2.23, "refractive_index_at_589_nm_by_polarisation": {"across c": 2.31, "along c": 2.04}, "birefringence_at_long_wavelengths": 0.226, "birefringence_at_589_nm": 0.272, "abbe_number": 16, "onset_of_direct_absorption_at_1_per_μm_eV": 3.66, "onset_above_band_gap_eV": 0.06, "onset_of_direct_absorption_at_10_per_μm_eV": 3.83, "direct_absorption_at_589_nm_per_μm": 0, "efficiency_of_an_ideal_solar_cell_0.5_μm_thick_by_direct_absorption_percent": 0.7}, "ground_state": {"method": "r²SCAN", "program": "dft", "energy_above_hull_meV_per_atom": 0, "magnetic_order": "none"}, "notes_on_the_results": {"notes": ["Every transition is moved up by 1.36 eV, which makes the least direct gap 3.61 eV, as in HSE06. That is also its band gap.", "The transition across r²SCAN's least direct gap, at a point near k = (0.62, −0.25, 0.33), is forbidden or nearly so: its Kane energy 2|p|²/m is under 0.01 eV. The first transition at that point whose mean Kane energy is 1 eV or more lies 2.49 eV higher.", "The polarisations' onsets lie close together: their spread, from where one reaches 1 per μm to where all do, is 0.02 eV.", "Up to 11 eV, the mean ε₂, smoothed, has 6 peaks, of which the lowest in energy and the most prominent are 3.5 at 4.2 eV, 4.8 at 5.0 eV, 6.6 at 5.9 eV and 8.0 at 6.6 eV."]}, "run_times": {"this_property": ["HSE06 single point with band energies (18 atoms, 48 k-points, bands at 5 k-points): 36 s on 16 vCPUs (AMD EPYC).", "r²SCAN single point with independent-particle optics, 2 runs (18 atoms, 75 k-points): 15 s (1 k-point for the optics, 46 empty bands) and 4.2 min (72 empty bands) on 4 vCPUs (AMD EPYC).", "Together these used 27 vCPU-minutes."]}}